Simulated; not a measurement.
{"formula": "Ba2LaB18", "space_group": "P4/mmm", "property": "surface energy and work function", "of": {"face": "(0 0 1)", "terminations": ["half a plane of Ba, with B at 0.86 Å, 4 B at 2.12 Å, B at 3.37 Å and Ba at 4.23 Å beneath it as cut", "half a plane of Ba, with B at 0.89 Å, 4 B at 2.15 Å, B at 3.39 Å and La at 4.23 Å beneath it as cut"]}, "method": {"name": "r²SCAN on a slab", "program": "dft", "known_error": "In our r²SCAN tests, work functions were 0.2 eV too low on average and up to 0.7 (37 faces of 16 crystals), and five elements' mean surface energies within 21% of measurement; compounds' are untested."}, "notes": ["The surface stress is rough: in our test on one face of a metal, it went from 0.8 to 1.9 N/m with the mesh and the thickness.", "The cut leaves half of one plane on each side, and a face that ends in a whole plane can have very different values.", "The cut breaks 67.3 Ba–B (3.11 to 3.13 Å) and 5.6 B–B (1.75 Å) bonds per nm², for the two new faces together.", "The slab's two sides differ, so its energy and stress are their means, and any pair of numbers is in the order of the terminations.", "The slab is bare and stoichiometric. A learned potential (PET-OMat) chose its cut and starting positions, from which r²SCAN relaxed it, with its middle held. A reconstruction may have been missed, and no other thickness was tried."], "values": {"mean_surface_energy_J_per_m2": 2.47, "work_function_eV": [2.43, 2.57], "mean_tensile_surface_stress_averaged_over_directions_N_per_m": 1.1, "outer_atoms_move_out_from_slab_middle_A": [{"Ba": 0.0}, {"Ba": 0.03}]}, "structure": {"cell": {"a": 4.223, "c": 12.684}, "sites": [["Ba", "2g", 0, 0, 0.3332], ["La", "1a", 0, 0, 0], ["B", "2h", 0.5, 0.5, 0.0658], ["B", "2h", 0.5, 0.5, 0.2631], ["B", "2h", 0.5, 0.5, 0.4011], ["B", "4o", 0.2043, 0.5, 0.5], ["B", "8t", 0.2028, 0.5, 0.1634]], "relaxed_in": "r²SCAN", "starting_structure": "a guess, made by putting other elements into another crystal's structure, and relaxing or resizing it with learned potentials", "slab": {"atoms": 42, "thickness_A": 12.7, "surface_cell": {"a": 5.97, "b": 5.97, "gamma": 90.0}}}, "ground_state": {"method": "r²SCAN", "program": "dft", "energy_above_hull_meV_per_atom": 0, "magnetic_order": "none"}, "notes_on_the_results": {"notes": ["Another cut of this face gives 2.31 J/m², as the mean of its two sides."]}, "run_times": {"this_property": ["The learned potential PET-OMat, first guess at the structure, which DFT may not use (21 atoms): 9 s on 4 vCPUs (Intel Xeon).", "The learned potential PET-OMat, screening and relaxations of candidate slabs, 4 runs: from 49 s (at most 112 atoms, 1 face) to 3.2 min (at most 200 atoms, 3 faces) on 16 vCPUs (Intel Xeon), summing to 8.1 min.", "r²SCAN relaxation in a fixed cell, 4 runs (cell with vacuum): from 11 s (21 atoms, 81 k-points, 6 steps) to 3.4 min (105 atoms, 21 k-points, 9 steps) on 16 vCPUs, summing to 5.3 min.", "r²SCAN single point, 8 runs: from 10 s (21 atoms, 1,014 k-points) to 2.2 min (105 atoms, 40 k-points, cell with vacuum) on 16 vCPUs, summing to 5.3 min.", "Together these used 5.0 vCPU-hours.", "These runs were for 4 cuts of its faces together."]}}